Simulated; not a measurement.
{"formula": "Nb8O3(PO4)(P2O7)7", "space_group": "P1", "property": "orbital make-up of the electronic states", "method": {"name": "r²SCAN, with Löwdin's projections of the states", "program": "our DFT code", "known_error": "In our tests on 61 crystals, our DFT code and VASP agreed within 0.05 eV on a centre and 1 point on a share nine times in ten, but another choice of orbitals often changes a share by 10 to 60% of itself, and typically moves a centre by 0.1 eV, or by 0.3 for an early metal's d and 0.7 for a metal's p."}, "notes": ["Our DFT code projects the states on free atoms' orbitals, made orthogonal by Löwdin's method, and our own script averages over energy, so counts and shares are approximate.", "A shell's centre is the mean energy of the middle 80% of its filled states, over all its element's atoms, and its marks are the means around their 10% and 90% points. Its count includes its share of the bonds, so a formally empty shell has one too.", "Energies are from the valence-band top, and states are counted down to −12 eV. A shell may have gaps between its marks, so its centre is a mean and needn't be a level. Weight in a distant band can pull a mark far out, and the centre too.", "The shares of the highest filled and the lowest empty state are means over any states that are degenerate with them. Those within 0.3 eV can differ, since a flatter band nearby can outweigh that state.", "The rest of the states lies in shells that aren't named, such as most elements' outer s, or in no orbital, as between the atoms. Most metals' empty p shells aren't projected on, so their neighbours' counts and shares take in part of that weight.", "The remaining notes are on the crystal's structure and ground state.", "r²SCAN can choose the wrong magnetic order, or give one to a crystal that really has none."], "caution": "Some of these results are doubtful; see the notes after them.", "values": {"filled_shells": {"Nb 4d": {"electrons_per_atom": 2.6, "centre_eV": -6.52, "lower_mark_eV": -10.5, "upper_mark_eV": -1.6}, "P 3p": {"electrons_per_atom": 1.0, "centre_eV": -8.34, "lower_mark_eV": -10.4, "upper_mark_eV": -5.1}, "O 2p": {"electrons_per_atom": 4.8, "centre_eV": -6.01, "lower_mark_eV": -9.6, "upper_mark_eV": -3.7}}, "shares_within_0.3_eV_of_the_valence_band_top_percent": {"Nb 4d": 74, "O 2p": 17, "P 3p": 3, "the rest": 5}, "shares_within_0.3_eV_of_the_conduction_band_bottom_percent": {"Nb 4d": 69, "O 2p": 21, "P 3p": 4, "the rest": 6}, "shares_of_the_highest_filled_state_percent": {"Nb 4d": 73, "O 2p": 19, "P 3p": 3, "the rest": 5}, "shares_of_the_lowest_empty_state_percent": {"Nb 4d": 69, "O 2p": 19, "P 3p": 4, "the rest": 8}, "other_spins_edge_below_the_valence_band_top_eV": 2.39, "other_spins_edge_above_the_conduction_band_bottom_eV": 0.04, "top_and_bottom_have_opposite_spins": false}, "structure": {"cell": {"a": 11.319, "b": 11.4, "c": 11.521, "alpha": 61.25, "beta": 60.8, "gamma": 60.7}, "sites": [["Nb", "1a", 0, 0, 0], ["Nb", "1a", 0.0012, 0.0059, 0.4982], ["Nb", "1a", 0.0019, 0.4971, 0.4991], ["Nb", "1a", 0.0141, 0.5006, 0.002], ["Nb", "1a", 0.4806, 0.0195, 0.0043], ["Nb", "1a", 0.4927, 0.4851, 0.9999], ["Nb", "1a", 0.4963, 0.0015, 0.5002], ["Nb", "1a", 0.4977, 0.4996, 0.5035], ["P", "1a", 0.0683, 0.8157, 0.8059], ["P", "1a", 0.1912, 0.6936, 0.1906], ["P", "1a", 0.2078, 0.3766, 0.7129], ["P", "1a", 0.2161, 0.2069, 0.3772], ["P", "1a", 0.2991, 0.8035, 0.294], ["P", "1a", 0.3166, 0.0535, 0.8149], ["P", "1a", 0.3895, 0.704, 0.7127], ["P", "1a", 0.6071, 0.2972, 0.2896], ["P", "1a", 0.6825, 0.6905, 0.9395], ["P", "1a", 0.6829, 0.9431, 0.1858], ["P", "1a", 0.6981, 0.1972, 0.7114], ["P", "1a", 0.7886, 0.6201, 0.2916], ["P", "1a", 0.7921, 0.7953, 0.6141], ["P", "1a", 0.8105, 0.3068, 0.8109], ["P", "1a", 0.9298, 0.1909, 0.1902], ["O", "1a", 0.0123, 0.0766, 0.1217], ["O", "1a", 0.0762, 0.806, 0.1228], ["O", "1a", 0.0845, 0.8786, 0.6502], ["O", "1a", 0.1116, 0.3402, 0.4256], ["O", "1a", 0.1169, 0.1171, 0.4342], ["O", "1a", 0.1213, 0.4545, 0.8184], ["O", "1a", 0.1296, 0.4033, 0.6238], ["O", "1a", 0.1317, 0.6142, 0.3426], ["O", "1a", 0.1522, 0.4872, 0.0333], ["O", "1a", 0.1525, 0.8817, 0.383], ["O", "1a", 0.2017, 0.997, 0.8543], ["O", "1a", 0.2266, 0.7471, 0.8112], ["O", "1a", 0.2431, 0.2143, 0.8063], ["O", "1a", 0.2683, 0.781, 0.1868], ["O", "1a", 0.2974, 0.5984, 0.1021], ["O", "1a", 0.2999, 0.2321, 0.2293], ["O", "1a", 0.314, 0.1202, 0.4731], ["O", "1a", 0.3446, 0.1756, 0.0039], ["O", "1a", 0.3516, 0.4036, 0.6217], ["O", "1a", 0.3686, 0.6613, 0.3848], ["O", "1a", 0.3907, 0.8973, 0.2028], ["O", "1a", 0.3954, 0.9722, 0.9189], ["O", "1a", 0.4065, 0.6169, 0.637], ["O", "1a", 0.4207, 0.8422, 0.6069], ["O", "1a", 0.4254, 0.0501, 0.6691], ["O", "1a", 0.4574, 0.3737, 0.9732], ["O", "1a", 0.4752, 0.6354, 0.8089], ["O", "1a", 0.5217, 0.3704, 0.1924], ["O", "1a", 0.5627, 0.6341, 0.9973], ["O", "1a", 0.5762, 0.9484, 0.332], ["O", "1a", 0.5779, 0.1573, 0.3922], ["O", "1a", 0.5885, 0.3819, 0.3687], ["O", "1a", 0.6054, 0.0213, 0.0813], ["O", "1a", 0.61, 0.1001, 0.8038], ["O", "1a", 0.6259, 0.3397, 0.623], ["O", "1a", 0.644, 0.5955, 0.3865], ["O", "1a", 0.6437, 0.811, 0.9863], ["O", "1a", 0.6839, 0.8765, 0.5352], ["O", "1a", 0.702, 0.7672, 0.7701], ["O", "1a", 0.7065, 0.4016, 0.9008], ["O", "1a", 0.7337, 0.218, 0.8162], ["O", "1a", 0.7542, 0.7821, 0.1958], ["O", "1a", 0.7698, 0.2564, 0.1899], ["O", "1a", 0.7986, 0.9998, 0.144], ["O", "1a", 0.8228, 0.5746, 0.951], ["O", "1a", 0.8432, 0.1222, 0.6178], ["O", "1a", 0.8659, 0.3884, 0.6588], ["O", "1a", 0.8678, 0.5411, 0.1878], ["O", "1a", 0.8707, 0.5948, 0.3768], ["O", "1a", 0.8796, 0.8863, 0.5718], ["O", "1a", 0.8903, 0.6568, 0.5815], ["O", "1a", 0.9184, 0.131, 0.3446], ["O", "1a", 0.9276, 0.1952, 0.8761], ["O", "1a", 0.9848, 0.9274, 0.8779], ["O", "1a", 0.9956, 0.306, 0.1094], ["O", "1a", 0.9971, 0.7058, 0.8777]], "relaxed_in": "r²SCAN", "starting_structure": "a calculated one from the Materials Project"}, "ground_state": {"method": "r²SCAN", "program": "our DFT code", "energy_above_hull_meV_per_atom": 26, "magnetic_order": "ferromagnetic"}, "notes_on_the_results": {"notes": ["What a shell has below the lowest energy that is counted, as in the 2s bands of N, O and F, is left out, so its count can be short. That limit may run through a band here, so the marks and centres of P 3p may depend on it.", "The remaining notes are on the crystal's structure and ground state.", "The crystal's relaxation began in space group R3 with 79 atoms in the primitive cell, and didn't keep that symmetry.", "Without a U, the gap in r²SCAN of a compound with moments on an open d shell can be several times too narrow."]}, "run_times": {"this_property": ["Our DFT code, r²SCAN single point with density of states (79 atoms, 36 k-points, 6×6×6 k-mesh for the density of states, spin-polarised): 37 min on 16 vCPUs (AMD EPYC)."]}}